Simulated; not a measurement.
{"material": "amorphous B₅₂C₄₈ at 2.981 g/cm³", "nominal_atomic_percent": {"B": 52.0, "C": 48.0}, "how_its_cells_were_made": "Learned potentials (NEPs) cooled 6 melts of about 100 atoms (starting temperature 3700 to 4400 K) at 8.1 to 150 K/ps, at the stated density. Of several coolings of each, the amorphous one of lowest energy was annealed by the learned potential PET-MAD. The amorphous ones were 6 from NEP89. VASP, in r²SCAN+rVV10 without spin, then relaxed each glass's atoms at 0 K. Springs hindered gas molecules from forming while it was hot. The density is an input. So fast a quench leaves far more dangling bonds than a real film has, and the composition may really crystallise or unmix.", "cell": "Number 4 of 6. One cell's values scatter about the glass's.", "atoms_in_the_cell": {"B": 52, "C": 48}, "structure": {"method": "A learned potential's quench, last relaxed in r²SCAN+rVV10 by our DFT code.", "cubic_cell_side_angstrom": 8.592, "positions_angstrom": {"B": [[4.85, 6.65, 2.28], [0.53, 1.79, 0.67], [4.22, 3.88, 1.52], [0.69, 5.92, 0.33], [0.67, 5.11, 5.97], [2.06, 1.36, 3.73], [2.14, 5.04, 2.7], [2.33, 2.56, 5.28], [4.58, 4.56, 6.53], [1.2, 7.51, 8.41], [0.88, 7.33, 1.51], [5.24, 5.9, 4.87], [3.15, 5.8, 3.98], [6.34, 6.7, 0.36], [0.87, 1.45, 5.48], [2.13, 4.84, 0.14], [2.62, 2.33, 8.39], [5.16, 0.76, 8.17], [7.83, 7.32, 5.06], [3.54, 5.86, 0.03], [2.93, 5.1, 5.57], [2.87, 1.48, 2.21], [5.18, 4.36, 2.96], [6.59, 2.67, 1.27], [3.9, 3.08, 3.12], [5.58, 2.79, 5.47], [7.86, 7.49, 6.75], [0.68, 3.23, 5.68], [7.02, 4.52, 2.64], [8.42, 4.38, 8.36], [6.86, 0.27, 8.42], [6.95, 5.0, 6.51], [2.75, 7.7, 2.11], [5.92, 0.36, 1.2], [3.09, 3.66, 6.52], [1.99, 6.21, 6.41], [0.9, 7.37, 4.36], [3.29, 6.76, 5.45], [6.9, 1.23, 3.92], [2.57, 7.57, 4.13], [7.63, 1.98, 7.52], [6.36, 3.84, 4.28], [5.89, 4.31, 1.41], [0.87, 3.95, 2.06], [0.61, 5.75, 2.08], [7.85, 0.66, 1.2], [3.11, 7.56, 0.1], [6.61, 0.19, 5.33], [1.69, 6.51, 3.18], [8.56, 5.84, 4.24], [5.08, 7.14, 7.22], [2.96, 0.74, 7.01]], "C": [[4.75, 7.16, 5.69], [5.51, 1.49, 3.38], [6.54, 2.89, 8.22], [8.14, 2.16, 6.1], [3.6, 6.53, 1.45], [1.5, 3.78, 3.37], [5.98, 7.45, 1.72], [4.57, 2.78, 6.65], [3.09, 4.99, 1.4], [7.25, 8.2, 3.9], [3.21, 0.21, 3.33], [2.54, 2.84, 3.7], [0.46, 8.37, 7.38], [4.02, 8.43, 7.8], [1.54, 0.28, 6.41], [4.58, 0.43, 3.93], [8.36, 8.13, 2.13], [6.94, 4.37, 7.92], [7.97, 6.01, 5.99], [8.04, 2.12, 3.28], [0.75, 3.97, 7.12], [7.18, 7.3, 2.6], [8.35, 0.83, 8.21], [6.63, 7.54, 7.68], [0.13, 8.48, 3.58], [1.81, 7.61, 5.61], [5.48, 1.65, 1.93], [6.0, 5.23, 0.12], [4.05, 2.69, 0.36], [5.13, 8.37, 5.0], [5.88, 4.64, 5.53], [3.37, 2.01, 6.32], [0.41, 4.15, 4.36], [4.16, 2.12, 1.67], [5.14, 2.85, 3.96], [6.85, 1.77, 5.53], [0.22, 3.29, 0.96], [2.0, 8.38, 0.91], [1.92, 1.27, 0.95], [5.14, 2.36, 7.95], [2.11, 6.27, 7.96], [7.75, 3.56, 3.74], [4.76, 5.55, 7.8], [4.65, 5.74, 3.49], [7.95, 2.18, 1.79], [0.57, 1.24, 3.89], [2.05, 3.66, 7.73], [7.74, 5.89, 2.85]]}}, "density": {"method": "It's an input.", "g_per_cm3": 2.98}, "pressure": {"method": "The static pressure at that density, in r²SCAN+rVV10 by our DFT code.", "known_error": "It was within 1.5 GPa of VASP's in 19 films. It depends on the quench, and isn't a prediction of a deposited film's stress.", "caution": "Some of these results are doubtful; see the notes after them.", "gpa": 24.8, "notes_on_the_results": {"caution": ["At this density the quenched network is strongly compressed, so the values below aren't those of a film that is free of stress."]}}, "thermal_conductivity": {"method": "Calculated by the harmonic theory of Allen and Feldman, in r²SCAN+rVV10 without spin, by our plane-wave PAW DFT code. That relaxed the cell's atoms again at its volume, to 0.003 eV/Å, and found its force constants by perturbation theory, at 500 eV and the k-point (¼, ¼, ¼). They were interpolated to 4×4×4 wavevectors. The long-ranged forces of the Born charges are left out in this cell, where the filled and empty levels at that k-point, which may be a defect's, lie within 0.5 eV, and the levels there are smeared by 0.05 eV. A mode's diffusivity sums its couplings to the others by the heat flux, and we gave that sum's delta function a Gaussian's standard deviation of 2.5 meV, which is four spacings of the lower half of the modes. The modes have Bose–Einstein statistics, and the structure is frozen at every temperature. Anharmonicity, the long free paths of sound waves, any electrons' heat and a film's interfaces are left out.", "known_error": "It failed its check, and can read far too low. For 17 films of silicon nitride, silicon and carbon at room temperature, it gave a median 0.7 of the measured value, and 0.4 to 1.0 for eight in ten. It told them apart no better than one constant does. Hydrogenated silicon came out at a third of the measured value, and a bulk diamond-like carbon at under a tenth. Three carbon films read 0.8 to 1.5 at room temperature, and 0.4 to 0.9 at 100 K.", "cautions": ["Some of these results are doubtful; see the notes after them."], "at_300_k_w_per_m_k": 2.12, "along_x_y_and_z_at_300_k_w_per_m_k": [2.23, 2.03, 2.09], "by_temperature_w_per_m_k": {"100 K": 0.496, "150 K": 0.954, "200 K": 1.41, "250 K": 1.8, "300 K": 2.12, "400 K": 2.58, "500 K": 2.86, "600 K": 3.05}, "notes_on_the_results": {"cautions": ["In this cell, halving or doubling the Gaussian changes the value at 300 K by 14%.", "In this cell, halving or doubling the Gaussian changes the value at 100 K by 43%."]}}, "run_times": ["r²SCAN+rVV10 relaxation, perturbation theory and Allen–Feldman sums in our DFT code (100 atoms): 213 s on 16 vCPUs (AMD EPYC)."]}